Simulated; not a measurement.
{"formula": "Cs6Cl5", "space_group": "C2/m", "property": "Bader charges", "method": {"name": "r²SCAN+rVV10, with Bader's analysis of the density", "program": "our DFT code", "known_error": "In our tests on over 100 crystals, our DFT code's and VASP's mean charges of an element differed by 0.01 e in the median, and by about 0.3 e at most, in perchlorates, where our DFT code's match a calculation with all the electrons."}, "notes": ["A Bader charge is not an oxidation state: in a salt it's usually smaller, and in an alloy it also counts how the atoms share the space.", "Our own script averages the atoms' charges, and gives any maximum of the density on a bond between two like atoms of a non-metal or metalloid to those atoms.", "The remaining notes are on the crystal's structure and ground state.", "r²SCAN+rVV10 can choose the wrong magnetic order, or give one to a crystal that really has none."], "caution": "The crystal's structure or ground state is in some doubt; see the notes after the results.", "structure": {"cell": {"a": 8.523, "b": 14.768, "c": 8.525, "beta": 109.48}, "sites": [["Cs", "4i", 0.2471, 0, 0.752], ["Cs", "8j", 0.2476, 0.1684, 0.2483], ["Cl", "2a", 0, 0, 0], ["Cl", "4g", 0, 0.3339, 0], ["Cl", "4h", 0, 0.1668, 0.5]], "relaxed_in": "r²SCAN+rVV10", "starting_structure": "a calculated one from the Alexandria database"}, "values": {"mean_charges_e": {"Cs": 0.79, "Cl": -0.87}, "mean_basin_volumes_Å3": {"Cs": 44.7, "Cl": 40.5}, "electrons_outside_the_atoms_per_formula_unit": 0.39}, "ground_state": {"method": "r²SCAN+rVV10", "program": "our DFT code", "energy_above_hull_meV_per_atom": 54, "magnetic_order": "ferromagnetic", "kind_of_order_is_decided_in_this_method": false}, "notes_on_the_results": {"notes": ["The density has maxima away from the nuclei, whose 0.39 electrons per formula unit belong to no atom.", "The basins leave out 7% of the cell, where the density is under 0.001 electrons per bohr³ or belongs to no atom.", "The remaining notes are on the crystal's structure and ground state.", "The magnetic order is undecided, since a rougher run with opposed spins, which are slight within the atomic spheres, ended near or below parallel spins and wasn't followed up.", "In r²SCAN+rVV10, a gap as narrow as this crystal's is often half the real one, or less."]}, "run_times": {"this_property": ["Our DFT code, r²SCAN+rVV10 single point with Bader charges (11 atoms, 100 k-points, spin-polarised): 29 s on 16 vCPUs (Intel Xeon)."]}}